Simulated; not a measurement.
{"material": "amorphous SiO₂/largely crystalline HfO₂ with an oxide layer of 50% Hg and 50% Mo", "family": "dipole layers between amorphous silica and largely crystalline hafnia", "design": {"dopant": "Mo", "codopant": "Hg", "share": 50}, "added_cations_1e14_per_cm2": {"Hg": 3.63, "Mo": 3.63}, "method": "Learned potentials made this structure. NEP89 quenched the two films, and PET-MAD relaxed them, and then, with every mass set to 25 u, melted the middle of the stack at 5000 K, held it at 3200 K for 4.5 ps, cooled it to 1400 K in 9 ps and then to 100 K, and relaxed it. r²SCAN at 500 eV (PAW, Γ point, dipole correction) then relaxed it for up to 12 steps, towards 0.12 eV/Å. Atoms tagged 0 stayed where the potentials put them, and those tagged 2 moved as one body. The undoped stacks' and crystalline oxides' values were calculated beforehand in the DFT code, with the same PAW files. A threshold shift is the vacuum step of a blank, which is the same stack with a layer of HfO₂, less this stack's.", "check_against_measurements": "This method missed its check: for six elements, differences between mean shifts were 0.32 V off, where 0.25 was allowed and predicting no change gives 0.44. That supports a large change's direction, and not its size. The other quantities are unchecked. No measured shift was compared for Hg. No measured shift was compared for Mo.", "limits": "There is no silicon channel, gate metal or fixed charge, and the layer was put at the interface by hand. The potentials have no explicit long-range electrostatics. PET-MAD's energies favour large dipoles more than r²SCAN's do, so it probably exaggerates differences between layers. The slab's free faces can set its gap. The melt's height is fixed by an assumed volume for each oxide, which the added thickness mostly repeats.", "note": "This is one small glass. Its step scatters from glass to glass by 0.6 to 1.2 V, depending on the layer, so only the mean of many is a prediction. A state's shares are as the DFT code divides it among the atoms, and another division would give other shares.", "zero_of_the_shifts": "The blank only adds HfO₂ to HfO₂, which should shift nothing, yet its vacuum step lies 0.26 ± 0.05 V from that of the stack with no layer, for an unknown cause. So the zero of these shifts is unsure by about that much, and those from the blank were mostly more negative than the measured ones.", "threshold_shift_of_all_cells_V": {"mean": -0.669, "standard_error": 0.073, "cells": 98, "mean_from_the_stack_with_no_layer": -0.416}, "left_out_of_the_mean_because": "the gap was under 0.2 eV", "r2SCAN": {"vacuum_step_hafnia_less_silica_eV": -1.376, "slab_gap_eV": 0.169, "highest_filled_state_shares": {"O": 0.73, "Si": 0.04, "Hf": 0.0, "Hg": 0.23, "Mo": 0.0}, "lowest_empty_state_shares": {"O": 0.43, "Si": 0.01, "Hf": 0.0, "Hg": 0.51, "Mo": 0.04}, "threshold_shift_V": 0.602, "largest_force_left_eV_per_angstrom": 1.752, "dopants": {"Hg": {"effective_coordination_number": 2.75, "oxygen_bond_angstrom": 2.171, "share_of_its_oxygens_on_Si": 0.64, "share_of_its_oxygens_on_Hf": 0.09}, "Mo": {"effective_coordination_number": 3.87, "oxygen_bond_angstrom": 1.779, "share_of_its_oxygens_on_Si": 0.12, "share_of_its_oxygens_on_Hf": 0.41}}, "Si_O_Si_bridges": 44, "oxygens_on_one_Si": 8, "O_O_bonds": 0}, "structure_from_the_learned_potentials": {"cell_angstrom": [10.5, 10.5, 30.0], "elements": "O O O O O O Si O O O O Si O Si O O O O O O Si Si O O O Si O O Si Si O O Si O O O Si Si O O O Si O Si O Si O O O O O Si Si Si O O Si Si O Si O Si O Si O O O Si O O O Si O O O Hf O O O Hf Hf Hf O O O Hf Hf O O O O O O O O O O O Hf O O Hf O Hf O Hf O O Hf Hf O O Hf O O Hf Hf Hf O O O O O Hf Hf Hf O O O O O O Hf O O O Hf Hf O O Hf Hf O O O O O O O O O O O Hg O Hg O Mo Mo O Hg Mo O O O O Hg Mo", "tags": "100011010110110101000100011010111101001101001011100110001101101100100010121122221211212212122221111112212112212121122112222121111212211211122212111111111111111111111111", "positions_angstrom": [[1.038, 2.795, 11.53], [0.661, 9.747, 8.177], [6.392, 0.08, 5.913], [7.056, 6.276, 7.802], [6.63, 2.282, 10.961], [6.54, 4.421, 9.588], [3.548, 4.322, 8.424], [8.609, 1.277, 12.209], [1.014, 5.761, 5.554], [2.761, 8.426, 9.906], [7.991, 7.35, 13.979], [2.032, 4.522, 5.853], [4.096, 6.781, 11.649], [6.568, 9.409, 9.919], [0.21, 8.219, 6.059], [8.768, 2.098, 9.49], [8.786, 9.761, 6.902], [3.516, 5.372, 9.612], [6.623, 9.384, 8.327], [3.448, 2.837, 9.072], [7.683, 5.137, 8.733], [4.85, 0.09, 11.975], [4.848, 4.446, 7.455], [6.923, 8.059, 5.977], [3.56, 4.6, 5.202], [10.242, 6.26, 9.555], [4.818, 4.156, 11.546], [0.083, 6.417, 7.966], [1.826, 9.698, 9.382], [8.781, 2.547, 7.927], [5.338, 10.342, 10.446], [2.38, 4.917, 12.043], [3.198, 8.118, 11.49], [4.048, 9.221, 12.308], [0.452, 0.403, 5.799], [7.567, 2.186, 14.391], [10.4, 6.648, 6.356], [6.131, 1.59, 6.48], [0.597, 5.05, 10.192], [9.828, 8.784, 12.682], [1.228, 3.154, 5.404], [0.871, 4.432, 11.68], [7.602, 1.926, 7.039], [0.953, 1.858, 6.365], [10.426, 7.642, 10.359], [5.069, 4.354, 5.848], [8.692, 5.874, 9.745], [6.5, 7.892, 10.391], [8.211, 10.06, 14.232], [2.431, 1.623, 6.975], [10.278, 2.245, 7.42], [7.602, 0.857, 13.49], [7.975, 1.377, 10.716], [3.51, 1.493, 8.167], [5.62, 2.829, 5.528], [5.017, 1.381, 7.633], [8.978, 8.628, 14.075], [6.373, 3.893, 11.132], [8.871, 6.285, 5.869], [3.713, 5.272, 11.222], [0.92, 9.974, 10.724], [7.275, 6.494, 6.211], [7.304, 4.685, 12.139], [0.443, 8.618, 11.561], [2.263, 4.556, 7.465], [8.531, 4.134, 7.795], [7.856, 10.315, 10.329], [10.399, 9.663, 6.732], [6.222, 5.468, 5.456], [3.064, 0.186, 8.976], [1.761, 7.952, 12.234], [7.186, 9.444, 6.792], [2.362, 10.078, 15.106], [4.06, 10.262, 24.786], [5.858, 1.403, 19.199], [9.281, 7.996, 20.684], [9.297, 2.615, 22.785], [7.557, 7.822, 24.741], [7.562, 10.264, 24.789], [5.808, 3.863, 24.369], [5.859, 2.89, 20.597], [7.559, 1.204, 23.264], [0.53, 9.902, 17.418], [7.565, 1.432, 21.154], [4.058, 2.569, 24.736], [0.568, 0.174, 19.496], [4.063, 6.449, 23.263], [9.31, 0.085, 22.975], [0.645, 5.466, 17.025], [4.057, 5.012, 24.794], [4.023, 1.486, 21.103], [2.303, 2.609, 22.783], [0.563, 5.008, 24.798], [9.305, 7.863, 22.783], [5.812, 0.086, 22.971], [7.575, 3.888, 20.54], [3.732, 1.266, 12.086], [4.099, 4.011, 20.895], [2.29, 2.864, 20.644], [7.574, 6.8, 21.107], [2.334, 4.278, 19.095], [5.812, 9.114, 24.361], [5.805, 2.612, 22.78], [3.997, 5.433, 19.444], [7.558, 5.013, 24.798], [9.258, 2.872, 20.625], [0.499, 4.023, 20.826], [0.553, 2.566, 24.739], [9.307, 3.863, 24.373], [5.858, 8.01, 20.682], [5.811, 5.333, 22.979], [4.135, 9.226, 20.875], [7.56, 6.452, 23.268], [4.159, 6.671, 21.114], [7.714, 7.087, 17.204], [2.313, 9.111, 24.361], [0.563, 6.446, 23.266], [7.561, 0.21, 19.468], [2.354, 6.756, 19.253], [2.319, 7.858, 22.777], [7.552, 2.57, 24.741], [4.067, 7.819, 24.734], [9.311, 5.336, 22.986], [2.339, 8.158, 20.692], [4.059, 1.2, 23.261], [0.693, 5.536, 19.401], [0.512, 6.678, 21.135], [2.31, 9.509, 19.197], [0.552, 1.476, 21.139], [0.568, 7.817, 24.733], [5.491, 6.968, 18.823], [2.311, 5.331, 22.976], [9.31, 9.115, 24.366], [2.254, 1.479, 19.201], [5.428, 4.103, 18.794], [0.561, 10.258, 24.792], [9.443, 8.487, 17.35], [4.031, 0.226, 19.411], [8.387, 4.501, 16.11], [2.308, 0.083, 22.972], [0.558, 1.198, 23.266], [2.309, 3.862, 24.369], [7.51, 9.273, 20.88], [5.812, 7.861, 22.777], [10.309, 4.823, 12.799], [7.651, 9.582, 17.384], [2.334, 2.786, 14.13], [9.299, 9.478, 19.221], [6.12, 0.352, 12.946], [5.373, 8.163, 16.123], [9.26, 1.439, 19.176], [0.21, 2.769, 16.238], [3.825, 0.002, 17.378], [3.581, 5.496, 16.306], [9.829, 8.392, 15.434], [7.182, 7.211, 12.148], [9.846, 7.069, 18.858], [2.06, 1.823, 12.77], [9.992, 4.136, 16.921], [9.691, 4.043, 18.718], [8.803, 3.631, 13.536], [6.329, 8.162, 17.501], [5.816, 9.389, 19.006], [2.601, 7.917, 16.698], [1.021, 0.595, 13.254], [0.555, 9.221, 20.95], [6.793, 4.347, 17.364], [2.353, 9.613, 16.72]]}, "structure_after_r2SCAN": {"cell_angstrom": [10.5, 10.5, 30.0], "elements": "O O O O O O Si O O O O Si O Si O O O O O O Si Si O O O Si O O Si Si O O Si O O O Si Si O O O Si O Si O Si O O O O O Si Si Si O O Si Si O Si O Si O Si O O O Si O O O Si O O O Hf O O O Hf Hf Hf O O O Hf Hf O O O O O O O O O O O Hf O O Hf O Hf O Hf O O Hf Hf O O Hf O O Hf Hf Hf O O O O O Hf Hf Hf O O O O O O Hf O O O Hf Hf O O Hf Hf O O O O O O O O O O O Hg O Hg O Mo Mo O Hg Mo O O O O Hg Mo", "tags": "100011010110110101000100011010111101001101001011100110001101101100100010121122221211212212122221111112212112212121122112222121111212211211122212111111111111111111111111", "positions_angstrom": [[1.216, 2.867, 11.577], [0.661, 9.747, 8.177], [6.392, 0.08, 5.913], [7.056, 6.276, 7.802], [6.664, 2.304, 11.027], [6.54, 4.428, 9.602], [3.548, 4.322, 8.424], [8.669, 1.273, 12.212], [1.014, 5.761, 5.554], [2.78, 8.427, 9.89], [8.228, 7.334, 13.946], [2.032, 4.522, 5.853], [4.157, 6.836, 11.65], [6.577, 9.442, 9.911], [0.21, 8.219, 6.059], [8.775, 2.12, 9.503], [8.786, 9.761, 6.902], [3.518, 5.373, 9.627], [6.623, 9.384, 8.327], [3.448, 2.837, 9.072], [7.683, 5.137, 8.733], [4.926, 0.107, 11.997], [4.848, 4.446, 7.455], [6.923, 8.059, 5.977], [3.56, 4.6, 5.202], [10.255, 6.251, 9.543], [4.844, 4.196, 11.588], [0.083, 6.417, 7.966], [1.837, 9.707, 9.344], [8.781, 2.547, 7.927], [5.348, 10.383, 10.452], [2.437, 5.081, 12.123], [3.248, 8.167, 11.456], [4.066, 9.261, 12.322], [0.452, 0.403, 5.799], [7.597, 2.149, 14.389], [10.4, 6.648, 6.356], [6.131, 1.59, 6.48], [0.64, 5.077, 10.235], [9.888, 8.898, 12.577], [1.228, 3.154, 5.404], [0.952, 4.497, 11.718], [7.602, 1.926, 7.039], [0.953, 1.858, 6.365], [10.486, 7.638, 10.338], [5.069, 4.354, 5.848], [8.713, 5.858, 9.752], [6.504, 7.941, 10.443], [8.352, 10.046, 14.263], [2.431, 1.623, 6.975], [10.278, 2.245, 7.42], [7.69, 0.82, 13.497], [8.0, 1.395, 10.729], [3.51, 1.493, 8.167], [5.62, 2.829, 5.528], [5.017, 1.381, 7.633], [9.156, 8.652, 14.003], [6.404, 3.921, 11.149], [8.871, 6.285, 5.869], [3.77, 5.323, 11.217], [0.991, 10.004, 10.719], [7.275, 6.494, 6.211], [7.348, 4.727, 12.131], [0.505, 8.64, 11.498], [2.263, 4.556, 7.465], [8.531, 4.134, 7.795], [7.859, 10.339, 10.334], [10.399, 9.663, 6.732], [6.222, 5.468, 5.456], [3.064, 0.186, 8.976], [1.818, 7.985, 12.239], [7.186, 9.444, 6.792], [3.057, 10.287, 14.913], [4.846, 10.19, 24.535], [6.617, 1.311, 18.941], [10.052, 7.924, 20.441], [10.082, 2.544, 22.534], [8.342, 7.75, 24.49], [8.348, 10.193, 24.538], [6.593, 3.791, 24.118], [6.634, 2.794, 20.369], [8.344, 1.133, 23.013], [1.331, 9.786, 17.103], [8.332, 1.377, 20.889], [4.843, 2.497, 24.485], [1.351, 0.098, 19.273], [4.848, 6.378, 23.012], [10.095, 0.014, 22.724], [1.332, 5.256, 16.419], [4.842, 4.941, 24.543], [4.799, 1.406, 20.835], [3.088, 2.537, 22.533], [1.348, 4.937, 24.548], [10.09, 7.791, 22.532], [6.597, 0.014, 22.721], [8.331, 3.811, 20.19], [3.848, 1.32, 12.193], [4.868, 3.931, 20.672], [3.053, 2.768, 20.397], [8.358, 6.743, 20.831], [3.084, 4.203, 18.843], [6.597, 9.043, 24.11], [6.591, 2.541, 22.53], [4.744, 5.329, 19.268], [8.343, 4.942, 24.547], [10.006, 2.787, 20.397], [1.257, 3.942, 20.597], [1.338, 2.495, 24.488], [10.092, 3.792, 24.122], [6.641, 7.928, 20.462], [6.596, 5.262, 22.728], [4.888, 9.161, 20.64], [8.345, 6.381, 23.018], [4.918, 6.612, 20.868], [8.469, 6.994, 16.986], [3.099, 9.04, 24.11], [1.349, 6.375, 23.015], [8.334, 0.132, 19.194], [3.138, 6.67, 18.945], [3.104, 7.786, 22.526], [8.337, 2.499, 24.49], [4.852, 7.748, 24.483], [10.096, 5.265, 22.735], [3.125, 8.068, 20.436], [4.845, 1.128, 23.01], [1.457, 5.459, 19.207], [1.307, 6.609, 20.875], [3.096, 9.386, 18.864], [1.345, 1.393, 20.871], [1.353, 7.746, 24.482], [6.211, 6.842, 18.568], [3.096, 5.259, 22.725], [10.096, 9.044, 24.115], [3.048, 1.374, 18.942], [6.078, 4.014, 18.474], [1.346, 10.186, 24.541], [10.115, 8.398, 17.121], [4.808, 0.137, 19.207], [9.089, 4.167, 15.906], [3.093, 0.011, 22.722], [1.344, 1.127, 23.015], [3.094, 3.791, 24.118], [8.287, 9.209, 20.576], [6.598, 7.79, 22.526], [10.43, 4.82, 12.89], [8.363, 9.482, 17.188], [2.511, 3.067, 14.128], [10.108, 9.4, 18.957], [6.216, 0.271, 12.963], [6.039, 7.982, 15.943], [10.04, 1.358, 18.934], [0.829, 2.357, 16.266], [4.555, -0.147, 17.073], [2.671, 6.36, 14.404], [10.255, 8.39, 15.191], [7.31, 7.334, 12.16], [10.657, 6.968, 18.572], [2.213, 1.95, 12.862], [10.719, 3.863, 16.66], [10.494, 3.99, 18.448], [8.795, 3.651, 13.489], [7.038, 8.017, 17.29], [6.531, 9.284, 18.751], [3.24, 7.759, 16.123], [1.173, 0.763, 13.448], [1.365, 9.148, 20.691], [7.555, 4.063, 17.189], [3.086, 9.575, 16.441]]}, "run_times": ["melt and quench of 2 cells with the learned potential PET-MAD, 64 runs (168 atoms): 3,523 to 6,731 s each on 4 vCPUs (AMD EPYC, Intel Xeon).", "r²SCAN relaxation, 121 runs (168 atoms): 166 to 1,417 s each on 16 vCPUs (AMD EPYC, Intel Xeon).", "HSE06 single point, 3 runs (168 atoms): 482 to 1,076 s each on 16 vCPUs (AMD EPYC, Intel Xeon)."]}